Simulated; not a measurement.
{"formula": "BaB2O4", "space_group": "Pbcn", "property": "electronic permittivity and Born charges", "method": {"name": "HSE06 perturbation theory, with the ions held, on the structure from r²SCAN", "program": "dft", "known_error": "In our tests of HSE06 on 19 crystals without moments, the electronic permittivity was typically 2% from the measured one, and at worst 35% too low."}, "notes": ["The indices and the reflectance, at normal incidence, hold well below the gap and above the vibrations, and the polarisability is by Clausius and Mossotti's relation. A single permittivity is a mean over directions, and the single index and the reflectance follow from the mean electronic permittivity. The principal indices are listed lowest first, and the birefringence is their spread.", "Tensors have x along a and y in the plane of a and b, and a Born tensor is that of the atom at its site's listed position, with a row for each direction of the field. An element's sites are numbered in the structure's order.", "The structure's stability wasn't tested in HSE06.", "The remaining notes are on the crystal's structure and ground state.", "The gap in r²SCAN is typically 20 to 30% too narrow, by our tests."], "structure": {"cell": {"a": 12.502, "b": 4.415, "c": 7.155}, "sites": [["Ba", "4c", 0, 0.24, 0.25], ["B", "8d", 0.1964, 0.3296, 0.6181], ["O", "8d", 0.0962, 0.2404, 0.5898], ["O", "8d", 0.2143, 0.3559, 0.1369]], "relaxed_in": "r²SCAN", "starting_structure": "a guess, made by putting other elements into another crystal's structure, and relaxing or resizing it with learned potentials"}, "values": {"electronic_permittivity": 2.59, "refractive_index": 1.61, "principal_refractive_indices": [1.524, 1.636, 1.664], "birefringence": 0.14, "reflectance_below_the_gap": 0.054, "electronic_polarisability_Å3_per_formula_unit": 8.16, "electronic_permittivity_tensor": [[2.77, 0, 0], [0, 2.68, 0], [0, 0, 2.32]], "born_charges_e": [{"site": "Ba", "mean": 2.64, "tensor": [[2.71, 0, -0.1], [0, 2.6, 0], [-0.15, 0, 2.63]]}, {"site": "B", "mean": 2.2, "tensor": [[3.01, 0.19, 0.35], [-0.25, 2.85, 0.1], [0.31, 0.1, 0.75]]}, {"site": "O1", "mean": -1.83, "tensor": [[-2.39, -0.36, -0.22], [-0.24, -1.68, 0], [-0.17, -0.02, -1.41]]}, {"site": "O2", "mean": -1.7, "tensor": [[-1.97, 0.77, 0.12], [0.76, -2.47, 0.08], [0.14, 0.06, -0.65]]}]}, "measured": ["Measured on BaB2O4 (β, R3c): refractive index 1.66 (single crystal).", "Measured on BaB2O4 (R3c): refractive index 1.67 (single crystal).", "Measured on BaB2O4 (β, R3c): size of the birefringence 0.1126 (single crystal).", "Measured on BaB2O4 (β, R3c): size of the birefringence 0.1127 (at 1064 nm).", "Measured on BaB2O4 (β, R3c): size of the birefringence 0.12 (single crystal, at 532 nm)."], "ground_state": {"method": "r²SCAN", "program": "dft", "energy_above_hull_meV_per_atom": 18, "magnetic_order": "none"}, "notes_on_the_results": {"notes": ["The remaining notes are on the crystal's structure and ground state.", "The crystal lies 18 meV per atom above another structure of this formula, one from our own calculations in space group P2_1/c.", "Another structure of this formula, a measured one (COD 2015570) in space group R3c, lies 9 meV per atom below the crystal."]}, "run_times": {"this_property": ["HSE06 single point (28 atoms, 6 k-points): 8 s on 16 vCPUs (Intel Xeon).", "HSE06 DFPT permittivity and Born charges with their ground state (28 atoms, 6 k-points, further k-points of its own for the field's response): 78 s on 16 vCPUs (Intel Xeon).", "Together these used 23 vCPU-minutes."]}}